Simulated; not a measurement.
{"formula": "KMnZrSe3", "space_group": "Cmcm", "property": "relaxed structure and formation energy", "method": {"name": "r²SCAN+rVV10", "program": "dft"}, "notes": ["A learned potential took the relaxation's first steps, and DFT finished it. No distortion of lower symmetry was looked for, except any that an order of spins or orbitals brings, so the crystal may be unstable against one.", "The hull is built from a list of measured and predicted phases of these elements, in the same method. Most of those were relaxed by a learned potential and then loosely by DFT, which in a few left the potential's cell as it was.", "In our tests the cohesive energies of 22 transition metals missed by 0.4 eV per atom on average, and a compound carries its elements' errors in proportion.", "The states at the Fermi level are averaged over about 0.1 eV.", "A label such as Se1 counts that element's sites, in the structure's order.", "The formation energy is relative to bcc K, antiferromagnetic δ-Mn (lower in r²SCAN+rVV10 than its usual form), ω-Zr (lower in r²SCAN+rVV10 than its usual form) and trigonal Se.", "Our list of phases has no other structure of this formula, so none was compared.", "Without a U, r²SCAN+rVV10 can turn an insulating sulfide or selenide with moments into a metal, as r²SCAN did GaV₄S₈ in our tests, though most such metals had no gap in HSE06 either.", "r²SCAN+rVV10 can give a metal moments that are too large, or that the real one lacks, and can choose the wrong order."], "caution": "Some of these results are doubtful; see the notes after them.", "structure": {"cell": {"a": 3.943, "b": 14.589, "c": 10.309}, "sites": [["K", "4c", 0, 0.2553, 0.25], ["Mn", "4c", 0, 0.5382, 0.25], ["Zr", "4a", 0, 0, 0], ["Se", "4c", 0, 0.9333, 0.25], ["Se", "8f", 0, 0.3723, 0.549]], "relaxed_in": "r²SCAN+rVV10", "before_relaxation": {"source": "a calculated one from the Alexandria database", "space_group": "Cmcm", "cell": {"a": 3.948, "b": 15.123, "c": 10.319}, "sites": [["K", "4c", 0, 0.253, 0.25], ["Mn", "4c", 0, 0.5343, 0.25], ["Zr", "4a", 0, 0, 0], ["Se", "4c", 0, 0.9324, 0.25], ["Se", "8f", 0, 0.3764, 0.5516]]}}, "values": {"formation_energy_eV_per_atom": -1.384, "energy_above_hull_meV_per_atom": 18, "cohesive_energy_eV_per_atom": 4.46, "band_gap_eV": 0.0, "states_at_fermi_level_per_eV_per_atom": 0.28, "unenhanced_sommerfeld_coefficient_mJ_per_K2_per_mol_of_atoms": 0.66, "density_g_per_cm3": 4.73, "volume_Å3_per_atom": 24.71, "magnetic_order": "ferrimagnetic", "kind_of_order_is_decided_in_this_method": false, "net_moment_μB_per_formula_unit": 4.0, "dimensions_of_bonding": 3, "is_polar": false, "nearest_neighbours_Å": {"Mn–Se": 2.45, "Zr–Se": 2.75, "K–Se": 3.26}, "neighbours": {"K": "8 Se (2 at 3.26, 4 at 3.41 and 2 at 3.52 Å)", "Mn": "4 Se (2 at 2.45 and 2 at 2.50 Å) and 4 Zr at 3.29 Å [MnSe₄ tetrahedron, angles 104 to 116°]", "Zr": "6 Se (2 at 2.75 and 4 at 2.76 Å) and 4 Mn at 3.29 Å [ZrSe₆ octahedron, angles 86 to 94°]", "Se1": "2 Mn at 2.50 Å (104° apart), 2 Zr at 2.75 Å and 2 K at 3.26 Å", "Se2": "1 Mn at 2.45 Å, 2 Zr at 2.76 Å and 3 K (2 at 3.41 and 1 at 3.52 Å)"}, "shortest_distances_of_other_pairs_Å": {"K–Mn": 3.73, "K–K": 3.94, "Mn–Mn": 3.94, "Zr–Zr": 3.94}, "lowest_mixture_of_other_formulas": [{"formula": "K2Mn3Se4", "space_group": "Ibam", "share_of_atoms": 0.5, "formation_energy_eV_per_atom": -1.179, "structure_is_by_analogy": true}, {"formula": "KZr2Se4", "space_group": "P2_1/m", "share_of_atoms": 0.389, "formation_energy_eV_per_atom": -1.635, "structure_is_from": "our own calculations"}, {"formula": "ZrSe", "space_group": "P-6m2", "share_of_atoms": 0.111, "formation_energy_eV_per_atom": -1.592, "structure_is_from": "the Materials Project"}], "energy_above_that_mixture_meV_per_atom": 18}, "notes_on_the_results": {"notes": ["Through its 4 Se, Mn shares edges with 4 Zr, and corners with 2 Mn (Mn–Se–Mn 104°). Through its 6 Se, Zr shares edges with 4 Mn and 2 Zr, and corners with 2 Zr (Zr–Se–Zr 139°). That count leaves out K.", "The magnetic order is undecided, since the lowest states are too close to rank with confidence.", "It has no gap, as the valence and conduction bands overlap, by at least 0.53 eV."], "on_the_method": {"known_error": "On compounds with a large volume per atom in our tests, it missed measured formation enthalpies by 0.06 eV per atom and volumes by 1.7% on average. Its competing phases and elements may have used any of our builds. Put on one zero, their energies agreed within 0.13 meV per atom in nine of ten, but about one magnetic run in fifty ended in another state."}}, "run_times": {"relaxation_and_ground_state": ["The learned potential PET-OMat, first guess at the structure, which DFT may not use (12 atoms): 9 s on 4 vCPUs (AMD EPYC).", "r²SCAN+rVV10 single point (12 atoms, 48 k-points, spin-polarised): 30 s on 4 vCPUs (Intel Xeon).", "r²SCAN+rVV10 single point, 13 runs (spin-polarised): from 10 s (12 atoms, 160 k-points, light settings) to 2.7 min (24 atoms, 96 k-points, light settings) on 16 vCPUs, summing to 11 min.", "r²SCAN+rVV10 relaxation (12 atoms, 144 k-points, spin-polarised, 6 steps): 36 s on 16 vCPUs (Intel Xeon).", "r²SCAN+rVV10 single point with band energies, 4 runs (12 atoms, 320 k-points, spin-polarised): from 25 s (bands at 8 k-points) to 57 s (bands at 40 k-points) on 16 vCPUs (Intel Xeon), summing to 2.7 min.", "Together these used 3.9 vCPU-hours."]}}